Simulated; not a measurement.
{"formula": "Ti3AlN", "space_group": "Pm-3m", "property": "a calculation that gave no result", "of": {"calculation": "a core-hole calculation", "settings": {"element": "N", "functional": "hse06"}}, "method": {"name": "a core-hole calculation in HSE06, for the crystal as relaxed in r²SCAN", "program": "dft"}, "notes": ["The remaining notes are on the crystal's structure and ground state.", "A real form can lie above another if it is made at high pressure or temperature. DFT can also misrank two forms, as r²SCAN puts rutile above anatase, and hcp Co above bcc."], "structure": {"cell": {"a": 4.111}, "sites": [["Ti", "3c", 0, 0.5, 0.5], ["Al", "1a", 0, 0, 0], ["N", "1b", 0.5, 0.5, 0.5]], "relaxed_in": "r²SCAN", "starting_structure": "a calculated one from the Materials Project"}, "ground_state": {"method": "r²SCAN", "program": "dft", "energy_above_hull_meV_per_atom": 55, "magnetic_order": "none"}, "notes_on_the_results": {"notes": ["The DFT code gave no binding energy, since with the hole the supercell's moments or occupations changed by more than it allows for a hole.", "The remaining notes are on the crystal's structure and ground state.", "The crystal lies 55 meV per atom above another structure of this formula, one built by analogy with a form of Hf₃AlN, in space group Cmcm."]}, "run_times": {"this_calculation": ["HSE06 single point (5 atoms, 432 k-points): 17 s on 16 vCPUs (AMD EPYC).", "HSE06 ΔSCF core-level binding energy from a ground state and a spin-polarised core-hole run, with its final state rejected (40 atoms, 54 k-points): 21 min on 16 vCPUs (AMD EPYC).", "Together these used 5.6 vCPU-hours."]}}